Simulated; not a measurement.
{"subject": "Diffusion of B as an interstitial along the coincidence interface of RuAl(110) with Si-terminated 3C-SiC(111)", "series": ["Interstitials diffusing along the coincidence interface of RuAl(110) with Si-terminated 3C-SiC(111), in which the moving element changes", "Diffusion of B as an interstitial along interfaces of RuAl (CsCl type), in which the liner or cap changes"], "method": "Plane-wave PAW r²SCAN, at a cutoff of 450 eV, with no spin–orbit coupling, zero-point energy, tunnelling or entropy. The periodic cell has 316 sites and one defect, 12.3 Å from its images. Its size is fixed, as are the atoms at its second interface, 12.6 Å away through the RuAl and 10.4 Å on the other side. The perfect crystal's cell has 128 sites, and meshes that are about as dense. A learned potential proposed the defect's forms and the hops between them, some of several atoms at once, from 4.5 Å into the RuAl, where heights are negative, to 1.0 Å beyond the interface. The guest wasn't tried on the sites of the SiC or inside that, where it may lie lower. An optimiser of ours then relaxed on r²SCAN's forces the forms that might be lowest, and the forms and saddles of the lowest routes, aiming at 0.03 eV/Å, on 3 k-points and with a Gaussian smearing of 0.25 eV. Those runs had no spin. Hops in which atoms pass from site to site in a ring round the cell, or that take an antisite about half its width from the rest of the defect, were left out. Each relaxed hop was traced from end to end, in steps that move no atom by more than about 1 Å, so a short one may have no points but its ends and its top. No frequencies were calculated. Each energy is a single point on 15 k-points, with a search for lower electronic states, extrapolated from a smearing of 0.15 eV. There the program solves a few k-points and interpolates to the rest, and the search's trials take a coarser mesh. The other methods are such single points on r²SCAN's deciding structures, on 15 k-points, scaled to their own volume of RuAl: PBEsol (390 eV, lengths × 0.9975) and RPBE (390 eV, lengths × 1.0131). Lengths, charges and moments are r²SCAN's. A route is a chain of hops that carries B on without end, at least partly along the named direction, and its migration barrier is its highest point over that defect's lowest form. Each migration barrier counts from the lowest state in its own cell, so where the interface binds the mover it can have a higher one than the crystal and still carry more.", "known_errors": "In random cases without a gap, a second search, twice as hard and on another potential, changed the easiest direction's value by 0.03 eV on average (2% of the mean value), and by over 0.1 eV in 4 of 32, and the other direction's by 0.02 eV on average (1% of the mean value), and by over 0.1 eV in 3 of 32. In tests, mostly of metals' grain boundaries, a new search in a cell of about twice the area changed the easiest direction's value by 0.15 eV on average (8% of the mean value), and by over 0.1 eV in 7 of 12, and the other direction's by 0.13 eV on average (6% of the mean value), and by over 0.1 eV in 3 of 11. One ordered boundary or interface at 0 K isn't a real one, which is more disordered and has many routes.", "lab_check": "This sort missed its lab check, of activation energies along wires' interfaces. Differences between liners or caps were off by 0.39 eV, or 128% of their measured size. Real liners and caps are often amorphous, and ours are crystals.", "clean_interface": {"method": "r²SCAN", "surface_cells_of_wire_and_partner": [13, 20], "angle_between_their_shortest_lattice_vectors_deg": 16.1, "wire_strain_percent": 0, "partner_principal_strains_percent": [0.8, -1.3], "wire_thickness_A": 12.6, "partner_thickness_A": 10.4, "wire_atoms_in_a_full_layer": 26, "wire_atoms_added_at_the_interface": 0, "wires_outer_layers": [{"atoms": 26, "spacing_from_the_partners_first_layer_A": 2.27}], "pairs_across_the_interface": {"Al-C": {"shortest_A": 3.01}, "Al-Si": {"shortest_A": 2.57, "within_2.78_A": {"pairs_per_nm2": 5.5, "mean_A": 2.66}}, "Ru-C": {"shortest_A": 2.39, "within_2.66_A": {"pairs_per_nm2": 2.4, "mean_A": 2.45}}, "Ru-Si": {"shortest_A": 2.36, "within_3.08_A": {"pairs_per_nm2": 14.7, "mean_A": 2.55}}}, "work_of_separation_J_m2": 3.78, "work_of_parting_one_layer_within_the_wire_J_m2": 4.19, "found_by": "learned potentials' searches over translations and the number of the wire's formula units, with the lowest forms relaxed in r²SCAN. The orientation and termination were chosen, and the interface was kept sharp."}, "in_the_perfect_crystal": [{"defect": "B as an interstitial", "searched": {"PET-MAD": {"starts": 23, "forms": 2, "paths": 13}, "r²SCAN": {"forms": 1, "paths": 1, "further_tops_looked_at": 1}}, "forms": [{"form": "A", "B": {"neighbours_A": {"Al": [1.97, 1.97], "Ru": [2.04, 2.04, 2.04, 2.04]}, "next_atom_beyond_those_A": 3.35, "Voronoi_volume_A3": 8.2, "Bader_charge_e": -1.06}, "over_the_lowest_form_eV": {"r²SCAN": 0.0}}], "main_hops": [{"hop": 1, "between_forms": ["A", "A"], "atoms_that_move_A": [["B", 2.11]], "B_at_the_top": {"neighbours_A": {"Ru": [1.83, 2.1, 2.36, 2.37], "Al": [1.92, 2.43, 2.43]}, "next_atom_beyond_those_A": 2.8, "Voronoi_volume_A3": 9.4, "Bader_charge_e": -0.55}, "top_over_its_two_ends_eV": {"r²SCAN": [1.38, 1.38]}, "top_over_the_lowest_form_eV": {"r²SCAN": 1.38}}], "lowest_route_in_any_direction": {"hops_in_a_repeat": 2, "repeat_A": 2.98, "highest_hop": 1, "migration_barrier_eV": {"r²SCAN": 1.38, "PBEsol": 1.37, "RPBE": 1.29}}}], "at_the_interface": [{"defect": "B as an interstitial", "searched": {"PET-MAD": {"starts": 224, "forms": 92, "paths": 679}, "r²SCAN": {"forms": 13, "paths": 11, "further_tops_looked_at": 42}}, "forms": [{"form": "A", "B": {"height_A": 0.23, "neighbours_A": {"C": [1.61], "Ru": [2.05, 2.13], "Si": [2.06, 2.11, 2.18], "Al": [2.24]}, "next_atom_beyond_those_A": 3.11, "Voronoi_volume_A3": 8.9, "Bader_charge_e": -0.05, "moment_muB": -0.0}, "over_the_lowest_form_eV": {"r²SCAN": 0.0}}, {"form": "B", "B": {"height_A": -0.67, "neighbours_A": {"Ru": [1.97, 1.99], "Al": [2.02, 2.03]}, "next_atom_beyond_those_A": 2.34, "Voronoi_volume_A3": 9.6, "Bader_charge_e": -1.02, "moment_muB": 0.0}, "over_the_lowest_form_eV": {"r²SCAN": 1.4}}, {"form": "C", "B": {"height_A": -2.0, "neighbours_A": {"Al": [2.02, 2.05], "Ru": [2.06, 2.06, 2.1, 2.11]}, "next_atom_beyond_those_A": 3.18, "Voronoi_volume_A3": 9.0, "Bader_charge_e": -1.01, "moment_muB": 0.0}, "over_the_lowest_form_eV": {"r²SCAN": 1.47}}, {"form": "D", "B": {"height_A": -2.26, "neighbours_A": {"Ru": [1.96, 2.02, 2.33], "Al": [2.13, 2.14, 2.39, 2.41]}, "next_atom_beyond_those_A": 3.14, "Voronoi_volume_A3": 9.7, "Bader_charge_e": -0.9, "moment_muB": -0.0}, "over_the_lowest_form_eV": {"r²SCAN": 1.56}}, {"form": "E", "B": {"height_A": -2.15, "neighbours_A": {"Ru": [2.02, 2.04, 2.07, 2.07], "Al": [2.03, 2.04]}, "next_atom_beyond_those_A": 3.14, "Voronoi_volume_A3": 8.8, "Bader_charge_e": -0.93, "moment_muB": 0.0}, "atoms_between_sites": ["Al", "B"], "host_atoms_well_off_their_sites": 1, "over_the_lowest_form_eV": {"r²SCAN": 1.56}}, {"form": "F", "B": {"height_A": -0.6, "neighbours_A": {"Al": [2.01, 2.03], "Ru": [2.04, 2.08]}, "next_atom_beyond_those_A": 2.3, "Voronoi_volume_A3": 9.6, "Bader_charge_e": -1.34, "moment_muB": -0.0}, "over_the_lowest_form_eV": {"r²SCAN": 1.75}}, {"form": "G", "B": {"height_A": -2.06, "neighbours_A": {"Ru": [2.0, 2.08, 2.11, 2.14], "Al": [2.0, 2.01]}, "next_atom_beyond_those_A": 3.22, "Voronoi_volume_A3": 8.8, "Bader_charge_e": -1.04, "moment_muB": -0.0}, "over_the_lowest_form_eV": {"r²SCAN": 1.93}}], "main_hops": [{"hop": 1, "between_forms": ["G", "E"], "atoms_that_move_A": [["B", 2.03], ["Al", 1.01]], "B_at_the_top": {"height_A": -2.14, "neighbours_A": {"Ru": [1.94, 2.03, 2.06], "Al": [2.07, 2.21]}, "next_atom_beyond_those_A": 2.67, "Voronoi_volume_A3": 9.5, "Bader_charge_e": -0.56, "moment_muB": -0.0}, "top_over_its_two_ends_eV": {"r²SCAN": [0.33, 0.7]}, "top_over_the_lowest_form_eV": {"r²SCAN": 2.26}}, {"hop": 2, "between_forms": ["A", "B"], "atoms_that_move_A": [["B", 3.2]], "B_at_the_top": {"height_A": -0.74, "neighbours_A": {"Ru": [1.87, 2.07], "Al": [2.05], "Si": [2.07]}, "next_atom_beyond_those_A": 2.75, "Voronoi_volume_A3": 11.0, "Bader_charge_e": -0.85, "moment_muB": 0.0}, "top_over_its_two_ends_eV": {"r²SCAN": [2.33, 0.92]}, "top_over_the_lowest_form_eV": {"r²SCAN": 2.33}}, {"hop": 3, "between_forms": ["C", "F"], "atoms_that_move_A": [["B", 2.27]], "B_at_the_top": {"height_A": -0.79, "neighbours_A": {"Ru": [1.9], "Al": [1.97, 2.27], "Si": [2.1]}, "next_atom_beyond_those_A": 2.45, "Voronoi_volume_A3": 10.6, "Bader_charge_e": -1.28, "moment_muB": 0.0}, "top_over_its_two_ends_eV": {"r²SCAN": [0.89, 0.61]}, "top_over_the_lowest_form_eV": {"r²SCAN": 2.36}}, {"hop": 4, "between_forms": ["D", "G"], "atoms_that_move_A": [["B", 1.72]], "B_at_the_top": {"height_A": -1.97, "neighbours_A": {"Ru": [2.02, 2.04, 2.15], "Al": [2.03, 2.06]}, "next_atom_beyond_those_A": 2.7, "Voronoi_volume_A3": 9.7, "Bader_charge_e": -0.93, "moment_muB": 0.0}, "top_over_its_two_ends_eV": {"r²SCAN": [0.8, 0.44]}, "top_over_the_lowest_form_eV": {"r²SCAN": 2.36}}], "lowest_route_along_[001]": {"hops_in_a_repeat": 11, "repeat_A": {"[001]": 5.96, "[1-10]": 12.66}, "highest_hop": 4, "migration_barrier_eV": {"r²SCAN": 2.36, "PBEsol": 2.48, "RPBE": 2.2}}, "lowest_route_along_[1-10]": {"hops_in_a_repeat": 11, "repeat_A": {"[001]": 5.96, "[1-10]": 12.66}, "highest_hop": 4, "migration_barrier_eV": {"r²SCAN": 2.36, "PBEsol": 2.48, "RPBE": 2.2}}}], "result": {"in the perfect crystal": {"migration_barrier_eV": {"r²SCAN": 1.38, "PBEsol": 1.37, "RPBE": 1.29}}, "along [001]": {"migration_barrier_eV": {"r²SCAN": 2.36, "PBEsol": 2.48, "RPBE": 2.2}}, "along [1-10]": {"migration_barrier_eV": {"r²SCAN": 2.36, "PBEsol": 2.48, "RPBE": 2.2}}, "segregation_energy_eV_negative_if_bound": {"r²SCAN": -1.4, "PBEsol": -1.52, "RPBE": -1.3}, "easiest_top_over_the_lowest_state_in_the_perfect_crystal_eV": {"r²SCAN": 0.97, "PBEsol": 0.96, "RPBE": 0.9}, "easiest_direction_less_the_perfect_crystal_eV": {"r²SCAN": 0.99, "PBEsol": 1.11, "RPBE": 0.91}, "agreement": "The methods agree on the sign. In r²SCAN, PBEsol and RPBE the migration barrier is higher along the interface. They span 0.20 eV, or 18% of the largest.", "with_the_segregation_energy_counted": {"about": "That difference plus the segregation energy is the change in the activation energy of the flux that this defect carries, while it's dilute and in equilibrium with the perfect crystal. A strongly bound one soon fills its sites, and then gains less. Another defect may carry more.", "easiest_direction_less_the_perfect_crystal_eV": {"r²SCAN": -0.41, "PBEsol": -0.41, "RPBE": -0.39}, "agreement": "The methods agree on the sign. In r²SCAN, PBEsol and RPBE that flux has a lower activation energy along the interface. They span 0.02 eV, or 5% of the largest."}, "log10_rates": {"about": "The common logarithm of (kT/h) exp(−E/kT), per second, with that migration barrier as E. The prefactor is assumed, and entropies and correlation are left out, so it may be off by a few powers of ten. It's for a defect that is already there.", "at_100_C": {"easiest direction": {"r²SCAN": -19.0, "PBEsol": -20.6, "RPBE": -16.8, "spread": 3.8}, "perfect crystal": {"r²SCAN": -5.7, "PBEsol": -5.6, "RPBE": -4.5, "spread": 1.2}}, "at_400_C": {"easiest direction": {"r²SCAN": -4.5, "PBEsol": -5.4, "RPBE": -3.3, "spread": 2.1}, "perfect crystal": {"r²SCAN": 2.8, "PBEsol": 2.9, "RPBE": 3.5, "spread": 0.7}}}}, "structures": {"of": "B as an interstitial, at the interface, relaxed in r²SCAN", "cell_A": [[-8.9482, 8.4365, 0.0], [-5.9655, -12.6547, 0.0], [-0.5415, -0.1772, 22.9711]], "interface_at_z_A": 11.49, "symbols": "Ru Al Ru Al Ru Al Ru Al Ru Al Ru Al Ru Al Ru Al Ru Al Ru Al Ru Al Ru Al Ru Al Si Si Si Si Si Si Si Si Si Si Si Si Si Si Si Si Si Si Si Si C C C C C C C C C C C C C C C C C C C C Ru Al Ru Al Ru Al Ru Al Ru Al Ru Al Ru Al Ru Al Ru Al Ru Al Ru Al Ru Al Ru Al Ru Al Ru Al Ru Al Ru Al Ru Al Ru Al Ru Al Ru Al Ru Al Ru Al Ru Al Ru Al Ru Al Ru Al Ru Al Ru Al Ru Al Ru Al Ru Al Ru Al Ru Al Ru Al Ru Al Ru Al Ru Al Ru Al Ru Al Ru Al Ru Al Ru Al Ru Al Ru Al Ru Al Ru Al Ru Al Ru Al Ru Al Ru Al Ru Al Al Al Al Al Al Al Al Al Al Al Al Al Al Ru Ru Ru Ru Ru Ru Ru Ru Ru Ru Ru Ru Ru Si Si Si Si Si Si Si Si Si Si Si Si Si Si Si Si Si Si Si Si C C C C C C C C C C C C C C C C C C C C Si Si Si Si Si Si Si Si Si Si Si Si Si Si Si Si Si Si Si Si C C C C C C C C C C C C C C C C C C C C Si Si Si Si Si Si Si Si Si Si Si Si Si Si Si Si Si Si Si Si C C C C C C C C C C C C C C C C C C C C B", "lowest_form_A": [[2.56, -0.13, 22.76], [4.0, 2.0, 22.81], [2.34, 4.07, 22.87], [3.91, 6.07, 22.73], [5.43, -4.34, 22.7], [6.94, -2.29, 22.86], [5.54, -0.12, 22.68], [7.03, 1.98, 22.83], [5.48, 4.14, 22.74], [7.07, 6.16, 22.79], [5.53, 8.17, 22.89], [6.97, 10.38, 22.79], [8.44, -4.4, 22.74], [9.92, -2.25, 22.89], [8.53, -0.26, 22.64], [9.95, 1.86, 22.8], [8.54, 4.11, 22.5], [10.06, 6.24, 22.85], [8.48, 8.36, 22.82], [3.98, -2.22, 22.8], [11.59, -0.19, 22.7], [12.89, 1.96, 22.82], [11.43, 4.07, 22.62], [7.03, -6.48, 22.89], [-0.46, -0.21, 22.61], [0.99, 1.92, 22.87], [4.41, 6.72, 20.15], [10.4, -2.6, 20.2], [5.14, 9.6, 20.2], [11.1, 0.33, 20.18], [8.13, -0.46, 20.19], [-0.07, -0.06, 20.18], [11.87, 3.26, 20.25], [8.86, 2.47, 20.21], [5.89, 1.64, 20.21], [9.65, -5.54, 20.23], [6.62, -6.36, 20.2], [9.64, 5.47, 20.21], [6.62, 4.6, 20.21], [3.66, 3.75, 20.2], [7.4, -3.44, 20.25], [4.38, -4.24, 20.2], [7.38, 7.55, 20.23], [5.14, -1.35, 20.23], [2.13, -2.16, 20.19], [2.94, 0.76, 20.23], [11.64, -1.34, 20.79], [8.68, -2.14, 20.94], [12.36, 1.54, 20.82], [9.38, 0.8, 20.83], [6.4, -0.06, 20.77], [13.06, 4.59, 20.89], [10.1, 3.76, 20.86], [7.15, 2.91, 20.88], [4.17, 2.05, 20.76], [7.91, -5.15, 20.81], [10.87, 6.75, 20.86], [7.9, 5.81, 20.84], [4.9, 5.03, 20.8], [1.95, 4.15, 20.78], [5.67, -3.04, 20.84], [8.62, 8.82, 20.77], [5.66, 7.93, 20.79], [3.4, -0.95, 20.83], [6.34, 10.91, 20.83], [1.18, 1.15, 20.88], [3.05, 2.16, 1.88], [4.59, 4.24, 1.9], [3.05, 6.32, 1.9], [4.47, 8.47, 1.95], [6.02, -2.06, 1.89], [7.55, 0.03, 1.83], [6.05, 2.13, 1.86], [7.55, 4.24, 1.86], [6.02, 6.4, 1.82], [7.57, 8.46, 1.99], [6.04, 10.54, 1.83], [1.56, 0.01, 1.9], [9.0, -2.08, 1.93], [10.53, 0.01, 1.84], [9.04, 2.13, 1.83], [10.5, 4.24, 1.85], [9.04, 6.34, 1.85], [4.6, -4.2, 1.91], [3.06, -2.09, 1.9], [4.52, 0.05, 1.91], [11.99, 2.15, 1.86], [13.52, 4.22, 1.88], [12.02, 6.31, 1.9], [7.5, -4.19, 1.86], [9.01, -6.33, 1.91], [10.44, -4.2, 1.98], [3.07, 4.25, 4.01], [4.56, 6.35, 4.01], [11.98, 0.02, 4.0], [13.5, 2.12, 4.0], [6.05, 0.03, 3.96], [7.54, 2.13, 3.98], [6.05, 4.25, 3.98], [7.52, 6.35, 3.98], [6.03, 8.45, 4.0], [7.52, 10.55, 3.99], [0.08, 0.0, 3.99], [1.58, 2.13, 4.02], [9.04, 0.02, 3.96], [10.53, 2.13, 3.99], [9.03, 4.23, 3.96], [10.52, 6.34, 4.0], [9.05, 8.45, 4.0], [4.55, -2.09, 4.01], [3.05, 0.01, 3.99], [4.55, 2.14, 3.99], [12.02, 4.22, 3.98], [7.55, -6.33, 4.03], [6.06, -4.21, 3.99], [7.53, -2.08, 4.01], [9.0, -4.21, 4.02], [10.52, -2.1, 4.03], [3.07, 6.36, 6.15], [4.55, 8.45, 6.12], [12.03, 2.11, 6.14], [13.52, 4.22, 6.09], [6.04, 2.13, 6.09], [7.54, 4.24, 6.07], [6.04, 6.36, 6.14], [7.54, 8.44, 6.08], [6.05, 10.54, 6.14], [1.57, 0.01, 6.1], [9.06, -6.32, 6.13], [10.52, -4.19, 6.11], [9.04, 2.11, 6.09], [10.53, 4.22, 6.06], [9.03, 6.34, 6.1], [4.56, -4.21, 6.08], [3.05, -2.1, 6.1], [4.56, 0.02, 6.05], [3.06, 2.14, 6.14], [4.56, 4.24, 6.1], [12.02, 6.32, 6.11], [7.55, -4.22, 6.11], [6.06, -2.09, 6.1], [7.54, 0.02, 6.05], [9.02, -2.1, 6.14], [10.52, 0.01, 6.11], [12.04, 0.02, 8.27], [13.52, 2.11, 8.32], [12.02, 4.18, 8.2], [7.6, -6.33, 8.17], [6.05, 4.26, 8.19], [7.55, 6.34, 8.22], [6.07, 8.47, 8.24], [7.56, 10.57, 8.29], [0.1, -0.03, 8.22], [1.61, 2.14, 8.28], [9.05, -4.17, 8.24], [10.52, -2.08, 8.28], [9.07, 4.21, 8.16], [10.51, 6.31, 8.17], [9.03, 8.44, 8.19], [4.58, -2.11, 8.15], [3.09, 0.01, 8.16], [4.54, 2.16, 8.23], [3.06, 4.3, 8.24], [4.58, 6.36, 8.32], [6.06, -4.23, 8.16], [7.52, -2.12, 8.27], [6.04, 0.01, 8.12], [7.53, 2.12, 8.13], [9.0, -0.03, 8.18], [10.54, 2.08, 8.22], [13.49, 4.2, 10.22], [7.51, -4.26, 10.18], [7.59, 8.48, 10.21], [1.69, 0.08, 10.18], [10.5, -4.23, 10.28], [10.43, -0.0, 10.15], [4.57, -4.25, 10.15], [4.62, 0.12, 10.19], [4.54, 4.29, 10.23], [4.67, 8.41, 10.23], [7.42, 0.02, 10.17], [7.63, 4.21, 10.19], [10.53, 4.09, 10.23], [12.04, 1.9, 10.86], [12.06, 6.27, 10.28], [6.16, 6.28, 10.54], [6.12, 10.72, 10.76], [9.03, -6.34, 10.36], [8.88, -2.06, 10.78], [9.15, 6.24, 10.39], [3.15, -2.1, 10.37], [3.12, 2.16, 10.45], [2.97, 6.41, 10.63], [5.9, -2.09, 10.37], [6.08, 2.15, 10.29], [8.97, 2.09, 10.26], [9.54, -5.55, 12.58], [6.69, -6.34, 12.55], [10.39, -2.6, 12.6], [7.29, -3.34, 12.62], [4.29, -4.11, 12.72], [11.05, 0.44, 12.65], [8.12, -0.41, 12.67], [5.16, -1.28, 12.57], [2.16, -2.15, 12.55], [11.78, 3.45, 12.69], [8.82, 2.55, 12.57], [5.86, 1.68, 12.62], [2.9, 0.92, 12.62], [-0.1, 0.03, 12.61], [9.4, 5.46, 12.67], [6.54, 4.7, 12.65], [3.58, 3.64, 12.64], [7.27, 7.47, 12.62], [4.49, 6.63, 12.53], [5.09, 9.66, 12.66], [7.82, -5.04, 13.27], [10.81, 6.74, 13.32], [8.61, -2.13, 13.2], [5.6, -2.96, 13.35], [8.52, 8.81, 13.28], [9.35, 0.85, 13.3], [6.38, -0.01, 13.28], [3.39, -0.84, 13.2], [6.37, 10.95, 13.17], [10.05, 3.83, 13.3], [7.1, 2.98, 13.26], [4.17, 2.05, 13.4], [1.15, 1.24, 13.31], [13.08, 4.64, 13.29], [7.78, 5.88, 13.43], [4.81, 4.96, 13.32], [1.86, 4.15, 13.27], [5.57, 7.98, 13.3], [11.62, -1.28, 13.14], [12.31, 1.71, 13.22], [1.88, 4.16, 15.16], [7.84, -5.07, 15.16], [11.6, -1.32, 15.11], [8.61, -2.15, 15.15], [5.61, -2.98, 15.21], [12.31, 1.67, 15.16], [9.34, 0.83, 15.17], [6.37, -0.02, 15.17], [3.38, -0.87, 15.12], [13.08, 4.63, 15.17], [10.07, 3.8, 15.18], [7.1, 2.94, 15.16], [4.14, 2.06, 15.23], [1.14, 1.24, 15.18], [10.83, 6.73, 15.19], [7.83, 5.88, 15.25], [4.85, 5.0, 15.18], [8.57, 8.82, 15.17], [5.6, 7.98, 15.17], [6.36, 10.93, 15.13], [9.1, -3.83, 15.79], [6.12, -4.67, 15.82], [9.86, -0.89, 15.74], [6.89, -1.72, 15.79], [3.86, -2.56, 15.78], [10.59, 2.09, 15.78], [7.62, 1.24, 15.79], [4.64, 0.36, 15.82], [1.64, -0.47, 15.76], [11.34, 5.04, 15.81], [8.35, 4.19, 15.84], [5.38, 3.33, 15.83], [2.39, 2.48, 15.81], [8.35, -6.77, 15.79], [9.1, 7.14, 15.82], [6.09, 6.29, 15.82], [3.12, 5.44, 15.77], [6.84, 9.24, 15.78], [3.86, 8.41, 15.75], [13.57, 2.92, 15.76], [3.14, 5.43, 17.67], [9.12, -3.84, 17.7], [3.87, 8.39, 17.66], [9.86, -0.9, 17.65], [6.88, -1.73, 17.69], [13.58, 2.9, 17.68], [10.6, 2.07, 17.69], [7.62, 1.23, 17.68], [4.64, 0.37, 17.7], [8.36, -6.78, 17.68], [11.35, 5.03, 17.7], [8.36, 4.19, 17.71], [5.39, 3.33, 17.7], [2.4, 2.48, 17.7], [6.13, -4.67, 17.71], [9.11, 7.14, 17.7], [6.12, 6.28, 17.69], [3.88, -2.57, 17.68], [6.86, 9.23, 17.68], [1.65, -0.47, 17.67], [10.36, -2.58, 18.3], [7.4, -3.41, 18.34], [11.09, 0.37, 18.28], [8.14, -0.47, 18.29], [5.14, -1.33, 18.32], [11.84, 3.32, 18.33], [8.87, 2.49, 18.32], [5.9, 1.64, 18.32], [2.89, 0.78, 18.31], [6.63, -6.37, 18.32], [9.62, 5.45, 18.33], [6.63, 4.59, 18.32], [3.65, 3.75, 18.29], [9.62, -5.55, 18.32], [4.39, -4.25, 18.3], [7.38, 7.53, 18.31], [4.38, 6.7, 18.27], [2.13, -2.16, 18.3], [5.13, 9.64, 18.29], [-0.1, -0.04, 18.29], [10.71, 6.82, 11.72]], "top_of_the_easiest_route_A": [[2.56, -0.13, 22.76], [4.0, 2.0, 22.81], [2.34, 4.07, 22.87], [3.91, 6.07, 22.73], [5.43, -4.34, 22.7], [6.94, -2.29, 22.86], [5.54, -0.12, 22.68], [7.03, 1.98, 22.83], [5.48, 4.14, 22.74], [7.07, 6.16, 22.79], [5.53, 8.17, 22.89], [6.97, 10.38, 22.79], [8.44, -4.4, 22.74], [9.92, -2.25, 22.89], [8.53, -0.26, 22.64], [9.95, 1.86, 22.8], [8.54, 4.11, 22.5], [10.06, 6.24, 22.85], [8.48, 8.36, 22.82], [3.98, -2.22, 22.8], [11.59, -0.19, 22.7], [12.89, 1.96, 22.82], [11.43, 4.07, 22.62], [7.03, -6.48, 22.89], [-0.46, -0.21, 22.61], [0.99, 1.92, 22.87], [4.41, 6.72, 20.15], [10.4, -2.6, 20.2], [5.14, 9.6, 20.2], [11.1, 0.33, 20.18], [8.13, -0.46, 20.19], [-0.07, -0.06, 20.18], [11.87, 3.26, 20.25], [8.86, 2.47, 20.21], [5.89, 1.64, 20.21], [9.65, -5.54, 20.23], [6.62, -6.36, 20.2], [9.64, 5.47, 20.21], [6.62, 4.6, 20.21], [3.66, 3.75, 20.2], [7.4, -3.44, 20.25], [4.38, -4.24, 20.2], [7.38, 7.55, 20.23], [5.14, -1.35, 20.23], [2.13, -2.16, 20.19], [2.94, 0.76, 20.23], [11.64, -1.34, 20.79], [8.68, -2.14, 20.94], [12.36, 1.54, 20.82], [9.38, 0.8, 20.83], [6.4, -0.06, 20.77], [13.06, 4.59, 20.89], [10.1, 3.76, 20.86], [7.15, 2.91, 20.88], [4.17, 2.05, 20.76], [7.91, -5.15, 20.81], [10.87, 6.75, 20.86], [7.9, 5.81, 20.84], [4.9, 5.03, 20.8], [1.95, 4.15, 20.78], [5.67, -3.04, 20.84], [8.62, 8.82, 20.77], [5.66, 7.93, 20.79], [3.4, -0.95, 20.83], [6.34, 10.91, 20.83], [1.18, 1.15, 20.88], [3.04, 2.18, 1.89], [4.58, 4.25, 1.9], [3.05, 6.34, 1.9], [4.46, 8.49, 1.95], [6.01, -2.04, 1.87], [7.54, 0.05, 1.83], [6.04, 2.15, 1.85], [7.53, 4.26, 1.86], [6.01, 6.41, 1.82], [7.55, 8.48, 1.98], [6.02, 10.56, 1.83], [1.55, 0.03, 1.9], [8.99, -2.07, 1.92], [10.52, 0.03, 1.84], [9.03, 2.15, 1.83], [10.48, 4.25, 1.85], [9.03, 6.36, 1.85], [4.58, -4.18, 1.9], [3.03, -2.07, 1.88], [4.5, 0.06, 1.9], [11.97, 2.17, 1.86], [13.51, 4.23, 1.88], [12.01, 6.33, 1.9], [7.49, -4.18, 1.86], [9.0, -6.31, 1.91], [10.43, -4.18, 1.98], [3.04, 4.28, 4.01], [4.53, 6.39, 4.01], [11.96, 0.06, 4.0], [13.48, 2.16, 4.0], [6.01, 0.07, 3.95], [7.52, 2.17, 3.97], [6.03, 4.29, 3.97], [7.49, 6.39, 3.97], [6.0, 8.49, 4.01], [7.49, 10.59, 3.99], [0.05, 0.04, 3.99], [1.54, 2.17, 4.03], [9.01, 0.07, 3.95], [10.5, 2.17, 4.01], [9.0, 4.27, 3.95], [10.49, 6.37, 4.0], [9.01, 8.48, 3.99], [4.48, -2.05, 3.94], [3.02, 0.06, 4.0], [4.52, 2.18, 3.99], [11.99, 4.26, 3.98], [7.53, -6.29, 4.03], [6.03, -4.18, 3.97], [7.51, -2.05, 3.97], [8.98, -4.17, 4.0], [10.51, -2.06, 4.0], [3.03, 6.41, 6.14], [4.5, 8.5, 6.13], [12.0, 2.17, 6.15], [13.48, 4.27, 6.11], [6.01, 2.21, 6.08], [7.5, 4.3, 6.07], [6.01, 6.42, 6.13], [7.5, 8.51, 6.08], [6.01, 10.6, 6.15], [1.52, 0.08, 6.11], [9.0, -6.27, 6.16], [10.47, -4.15, 6.1], [8.99, 2.17, 6.11], [10.5, 4.27, 6.06], [8.97, 6.39, 6.07], [4.5, -4.17, 6.06], [3.01, -2.03, 6.09], [4.53, 0.1, 6.06], [3.02, 2.2, 6.13], [4.52, 4.31, 6.09], [11.98, 6.36, 6.1], [7.51, -4.19, 6.06], [5.94, -2.04, 5.97], [7.48, 0.07, 6.01], [9.03, -2.03, 6.07], [10.5, 0.08, 6.09], [11.94, 0.07, 8.29], [13.47, 2.16, 8.34], [11.97, 4.24, 8.24], [7.48, -6.29, 8.24], [6.0, 4.36, 8.2], [7.54, 6.42, 8.24], [6.03, 8.54, 8.25], [7.52, 10.65, 8.29], [0.04, 0.04, 8.26], [1.56, 2.21, 8.28], [8.98, -4.12, 8.25], [10.45, -2.02, 8.27], [9.02, 4.29, 8.14], [10.45, 6.39, 8.11], [8.98, 8.54, 8.17], [4.54, -2.02, 8.12], [3.05, 0.1, 8.15], [4.5, 2.24, 8.2], [2.99, 4.38, 8.23], [4.52, 6.45, 8.3], [5.98, -4.19, 8.14], [7.37, -2.2, 7.84], [6.04, 0.1, 8.15], [7.44, 2.24, 8.18], [8.87, 0.0, 8.2], [10.51, 2.15, 8.22], [13.41, 4.3, 10.27], [7.4, -4.25, 10.18], [7.58, 8.55, 10.22], [1.64, 0.17, 10.18], [10.48, -4.16, 10.3], [10.26, 0.07, 10.18], [4.53, -4.06, 10.14], [4.56, 0.23, 10.16], [4.41, 4.45, 10.23], [4.66, 8.48, 10.23], [7.27, 0.47, 10.47], [7.62, 4.34, 10.18], [10.48, 4.17, 10.27], [12.0, 1.93, 10.85], [11.88, 6.37, 10.36], [6.13, 6.35, 10.52], [6.12, 10.78, 10.78], [9.0, -6.27, 10.36], [8.8, -2.29, 11.04], [9.19, 6.39, 10.35], [3.15, -1.98, 10.36], [3.07, 2.24, 10.46], [2.9, 6.59, 10.72], [6.05, -1.88, 10.22], [5.92, 2.38, 10.3], [8.96, 2.21, 10.24], [9.59, -5.58, 12.6], [6.64, -6.34, 12.61], [10.45, -2.66, 12.71], [7.36, -3.42, 12.72], [4.37, -4.33, 12.67], [11.09, 0.39, 12.66], [8.18, -0.45, 12.76], [5.21, -1.35, 12.52], [2.21, -2.2, 12.55], [11.81, 3.42, 12.71], [8.88, 2.51, 12.58], [5.9, 1.69, 12.63], [2.94, 0.9, 12.61], [-0.07, -0.0, 12.63], [9.58, 5.52, 12.63], [6.6, 4.64, 12.66], [3.62, 3.6, 12.64], [7.33, 7.44, 12.6], [4.53, 6.61, 12.54], [5.13, 9.64, 12.67], [7.87, -5.11, 13.32], [10.87, 6.69, 13.36], [8.66, -2.18, 13.3], [5.63, -3.03, 13.28], [8.59, 8.76, 13.26], [9.41, 0.81, 13.33], [6.41, -0.05, 13.27], [3.44, -0.87, 13.16], [6.42, 10.91, 13.17], [10.09, 3.8, 13.3], [7.16, 2.93, 13.3], [4.2, 2.02, 13.41], [1.19, 1.2, 13.31], [13.11, 4.61, 13.29], [7.86, 5.84, 13.38], [4.86, 4.94, 13.3], [1.91, 4.1, 13.32], [5.62, 7.96, 13.3], [11.67, -1.32, 13.17], [12.35, 1.67, 13.21], [1.91, 4.13, 15.19], [7.87, -5.11, 15.2], [11.63, -1.34, 15.13], [8.64, -2.18, 15.2], [5.64, -3.02, 15.18], [12.33, 1.65, 15.16], [9.38, 0.8, 15.2], [6.4, -0.05, 15.17], [3.42, -0.9, 15.11], [13.1, 4.6, 15.18], [10.1, 3.78, 15.18], [7.14, 2.92, 15.18], [4.17, 2.04, 15.24], [1.17, 1.2, 15.18], [10.87, 6.7, 15.22], [7.87, 5.85, 15.22], [4.89, 4.97, 15.18], [8.61, 8.79, 15.15], [5.63, 7.95, 15.17], [6.39, 10.9, 15.13], [9.13, -3.87, 15.82], [6.15, -4.69, 15.84], [9.9, -0.91, 15.77], [6.9, -1.75, 15.79], [3.89, -2.59, 15.77], [10.62, 2.08, 15.8], [7.65, 1.21, 15.8], [4.66, 0.34, 15.82], [1.67, -0.5, 15.76], [11.37, 5.0, 15.83], [8.38, 4.17, 15.84], [5.41, 3.31, 15.83], [2.42, 2.45, 15.83], [8.38, -6.81, 15.81], [9.12, 7.12, 15.82], [6.12, 6.26, 15.8], [3.15, 5.42, 15.78], [6.88, 9.22, 15.77], [3.89, 8.39, 15.75], [13.6, 2.89, 15.76], [3.16, 5.42, 17.67], [9.13, -3.86, 17.71], [3.89, 8.38, 17.66], [9.88, -0.91, 17.67], [6.89, -1.75, 17.69], [13.6, 2.88, 17.68], [10.62, 2.06, 17.69], [7.64, 1.21, 17.69], [4.65, 0.35, 17.7], [8.38, -6.8, 17.69], [11.37, 5.01, 17.71], [8.38, 4.18, 17.71], [5.4, 3.32, 17.7], [2.42, 2.46, 17.7], [6.14, -4.68, 17.72], [9.12, 7.13, 17.7], [6.14, 6.26, 17.68], [3.89, -2.59, 17.67], [6.88, 9.21, 17.68], [1.67, -0.49, 17.66], [10.38, -2.59, 18.31], [7.41, -3.42, 18.35], [11.11, 0.36, 18.28], [8.15, -0.49, 18.29], [5.15, -1.34, 18.32], [11.86, 3.31, 18.34], [8.88, 2.48, 18.32], [5.91, 1.62, 18.31], [2.91, 0.76, 18.32], [6.65, -6.38, 18.33], [9.64, 5.44, 18.33], [6.65, 4.58, 18.32], [3.67, 3.74, 18.3], [9.64, -5.56, 18.33], [4.41, -4.26, 18.3], [7.39, 7.52, 18.31], [4.4, 6.68, 18.27], [2.15, -2.17, 18.29], [5.14, 9.63, 18.29], [-0.08, -0.06, 18.29], [7.96, -1.22, 9.52]]}, "run_times": ["search for forms and paths on the learned potential PET-MAD (317 atoms): 28,157 s on 16 vCPUs (AMD EPYC).", "r²SCAN relaxations of forms, paths and saddles in the DFT code, 15 runs (317 atoms): 30 to 160 s each on one H100.", "force constants on the learned potential PET-MAD, from which DFT's optimiser starts, 7 runs (317 atoms): 101 to 505 s each on 8 vCPUs (AMD EPYC, AMD EPYC 9755).", "search for forms and paths on the learned potential PET-MAD, 13 runs (129 to 317 atoms): 3 to 5,119 s each on 8 vCPUs (AMD EPYC, AMD EPYC 9755, Intel Xeon).", "r²SCAN single point, with a search for lower electronic states, in the DFT code, 13 runs (129 to 317 atoms): 32 to 138 s each on one H100.", "PBEsol stresses of the perfect crystal, for its lattice, in the DFT code (2 atoms): 5 s on 16 vCPUs (AMD EPYC).", "PBEsol single point, with a search for lower electronic states, in the DFT code, 6 runs (128 to 317 atoms): 19 to 40 s each on one H100.", "RPBE stresses of the perfect crystal, for its lattice, in the DFT code (2 atoms): 5 s on 16 vCPUs (AMD EPYC).", "RPBE single point, with a search for lower electronic states, in the DFT code, 5 runs (129 to 317 atoms): 20 to 58 s each on one H100.", "r²SCAN single point, with a search for lower electronic states, in the DFT code, 2 runs (128 to 316 atoms): 28 to 113 s each on one H200.", "PBEsol single point, with a search for lower electronic states, in the DFT code (316 atoms): 36 s on one H200.", "RPBE single point, with a search for lower electronic states, in the DFT code, 2 runs (128 to 316 atoms): 21 to 36 s each on one H200.", "r²SCAN relaxations of forms, paths and saddles in the DFT code, 2 runs (129 atoms): 374 to 382 s each on 8 vCPUs (AMD EPYC 9755)."]}